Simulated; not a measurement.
{"material": "amorphous B₆₇H₃₃ at 2.005 g/cm³", "family": "covalent amorphous films", "design": {"base": "B", "second": "H", "second_percent": 33, "third": null, "third_percent": 0, "fourth": null, "fourth_percent": 0, "packing": 99}, "nominal_atomic_percent": {"B": 67.0, "H": 33.0}, "method": "One cell of this glass, which learned potentials quenched from the melt and DFT then relaxed. One cell's values scatter about the glass's. Springs hindered gas molecules from forming while it was hot, and where there is Si they also hinder any O from bonding to C or H. The density is an input. So fast a quench leaves far more dangling bonds than a real film has, and the composition may really crystallise or unmix. VASP then calculated the cells in r²SCAN+rVV10 at one k-point, without spin. A cell counts as relaxed if no force is over 0.15 eV/Å. A learned potential proposes how the ions follow a strain or a field, and directions in which it slides are pinned. That can leave one cell's modulus a fifth too high. The moduli are Voigt's averages, an upper bound. Neighbours are counted within 0.4 Å of the sum of their covalent radii but not across four-membered rings, and their means are over the atoms other than hydrogen. The mean bond length averages each kind of bond's median, and leaves out bonds to hydrogen. The formation energy is from the elements' crystals and molecules, whose runs had their own cutoff and k-meshes, with no correction. The electrons' responses are plain r²SCAN's. The spectrum is of independent electrons on a finer mesh, with the empty bands raised by HSE06's shift. The index is at 633 nm, from ε∞ in a finite field, with that spectrum's dispersion. A defect's absorption can pull a cell's index below √ε∞.", "check_against_measurements": {"summary": "Against measurements on deposited films, at their measured densities, this method's mean error, and its root-mean-square error in a change, were: Young's modulus 15% high and 31% (9 cases, and 4 with no value); index 31% high and 76% (10 cases, and 7 with no value); dielectric constant κ 4% low and 23% (13 cases, and 1 with no value). Over amorphous materials of all sorts, they were 1% high and 2% for 50 bond lengths, and 1% high and 13% for 53 coordination numbers. The index did no better than predicting no change. No formation energy or thermal conductivity was compared.", "properties": {"Young's modulus": {"bar": "missed, with an error in a change of 31%, against a bar of 22% and 143% for predicting no change", "least_change_taken_as_resolved": "37%"}, "dielectric constant κ": {"bar": "missed, with an error in a change of 23%, against a bar of 15% and 40% for predicting no change", "least_change_taken_as_resolved": "27%"}, "mean bond length": {"bar": "missed, with an error in a change of 2.7% among films, against a bar of 2% and 22% for predicting no change", "least_change_taken_as_resolved": "4%"}, "mean coordination number": {"bar": "missed, with an error in a change of 13% (15% among films), against a bar of 10% and 69% for predicting no change", "least_change_taken_as_resolved": "17%"}}, "failed": {"refractive index": "an error in a change of 76%, against a bar of 3.5% and 18% for predicting no change"}}, "atoms_in_the_cell": {"B": 87, "H": 43}, "density_g_per_cm3": 2.005, "youngs_modulus_gpa": 220.353, "mean_coordination": 6.207, "mean_bond_length_angstrom": 1.749, "formation_energy_ev_per_atom": 0.097, "pressure_gpa": 15.375, "bulk_modulus_gpa": 145.234, "shear_modulus_gpa": 88.344, "failures": [], "structure_from_the_learned_potential": {"cubic_cell_side_angstrom": 9.34, "positions_angstrom": {"B": [[4.324, 2.366, 2.178], [5.62, 7.831, 0.654], [6.675, 3.35, 7.631], [7.081, 5.821, 5.93], [2.639, 4.6, 2.525], [2.252, 8.315, 4.179], [2.891, 6.782, 4.413], [0.099, 8.674, 9.011], [9.045, 2.323, 8.487], [3.805, 3.253, 4.906], [2.637, 1.749, 2.279], [4.701, 4.636, 7.529], [8.679, 8.22, 4.638], [7.718, 8.325, 8.571], [2.271, 2.685, 4.646], [0.258, 5.574, 4.367], [6.629, 4.378, 4.859], [7.31, 4.966, 7.742], [8.622, 6.904, 3.632], [3.34, 1.785, 0.742], [0.635, 6.419, 2.81], [8.816, 8.854, 7.4], [5.398, 0.374, 4.699], [3.251, 7.103, 7.781], [4.639, 2.747, 0.391], [2.977, 5.104, 0.606], [1.814, 7.465, 5.78], [1.884, 5.648, 5.234], [7.629, 4.117, 6.289], [1.761, 2.329, 0.959], [4.432, 0.362, 6.099], [5.303, 3.786, 1.576], [6.721, 0.614, 8.512], [5.158, 3.053, 7.0], [5.531, 2.093, 8.439], [7.702, 9.254, 1.897], [0.01, 9.244, 1.431], [1.446, 5.14, 9.099], [4.327, 4.145, 2.939], [4.124, 8.357, 1.042], [7.325, 2.169, 8.711], [5.801, 8.635, 6.023], [4.741, 6.977, 1.856], [5.943, 6.951, 8.649], [8.296, 8.096, 0.811], [2.157, 7.191, 2.864], [0.43, 0.826, 8.074], [2.929, 3.261, 9.28], [0.665, 8.119, 3.311], [0.067, 7.911, 6.139], [8.441, 6.677, 5.355], [2.369, 6.503, 9.199], [8.298, 2.53, 0.7], [4.852, 2.059, 5.51], [4.616, 8.196, 8.593], [3.708, 4.796, 5.834], [2.96, 7.181, 1.39], [7.017, 0.149, 5.174], [2.984, 8.082, 9.151], [8.602, 1.345, 1.872], [7.725, 1.587, 5.84], [1.575, 3.141, 2.515], [4.341, 5.316, 1.641], [5.932, 5.935, 4.587], [5.577, 6.985, 5.933], [5.907, 5.213, 8.714], [8.184, 1.255, 7.454], [4.851, 4.639, 4.472], [4.314, 6.232, 5.033], [2.279, 3.918, 5.823], [1.771, 4.04, 1.065], [6.499, 1.71, 4.65], [4.211, 6.136, 6.79], [5.979, 6.143, 0.891], [0.564, 6.254, 6.094], [7.177, 0.016, 6.89], [3.098, 3.066, 3.227], [7.05, 1.293, 1.035], [4.466, 4.43, 0.093], [6.48, 2.913, 5.876], [5.233, 0.127, 7.64], [4.33, 1.616, 7.198], [6.825, 8.921, 0.539], [0.437, 1.461, 0.502], [0.861, 8.851, 4.958], [1.933, 5.678, 3.543], [5.863, 5.987, 7.272]], "H": [[8.828, 1.75, 2.95], [8.294, 3.627, 1.141], [2.43, 0.719, 2.758], [2.312, 9.003, 8.914], [0.211, 3.258, 8.002], [1.853, 3.513, 6.836], [1.188, 4.685, 8.072], [8.269, 5.416, 8.278], [6.457, 3.797, 1.746], [4.953, 9.3, 3.697], [3.404, 0.842, 0.084], [0.418, 5.662, 7.079], [0.868, 7.845, 8.801], [1.364, 3.597, 4.94], [3.204, 1.686, 7.499], [7.719, 8.955, 4.273], [4.13, 9.28, 1.752], [3.36, 9.266, 6.008], [7.715, 6.744, 2.923], [0.539, 3.189, 3.068], [0.892, 8.966, 2.279], [8.763, 3.86, 6.126], [7.273, 4.172, 3.888], [8.812, 1.802, 5.418], [0.65, 4.596, 0.663], [0.253, 5.973, 1.802], [1.923, 1.607, 4.86], [2.594, 3.21, 8.165], [0.892, 0.638, 5.218], [1.449, 0.951, 7.486], [9.146, 4.495, 4.24], [6.923, 5.789, 1.502], [1.036, 6.374, 9.285], [2.484, 7.809, 6.869], [7.163, 7.259, 8.179], [3.004, 9.191, 4.082], [5.01, 7.294, 2.947], [6.795, 2.129, 3.598], [7.074, 8.921, 2.813], [6.08, 1.604, 1.575], [6.348, 6.367, 3.601], [5.009, 1.601, 2.72], [8.348, 6.947, 1.006]]}}, "structure_relaxed_by_dft": {"cubic_cell_side_angstrom": 9.34, "positions_angstrom": {"B": [[4.315, 2.369, 2.224], [5.62, 7.823, 0.685], [6.77, 3.204, 7.501], [7.062, 5.83, 5.91], [2.632, 4.594, 2.526], [2.202, 8.386, 4.186], [2.891, 6.84, 4.381], [0.112, 8.644, 8.998], [9.048, 2.323, 8.532], [3.794, 3.269, 4.932], [2.626, 1.751, 2.263], [4.659, 4.624, 7.416], [8.57, 8.233, 4.668], [7.739, 8.252, 8.563], [2.304, 2.648, 4.755], [0.24, 5.602, 4.366], [6.646, 4.384, 4.831], [7.278, 4.862, 7.768], [8.599, 6.917, 3.59], [3.385, 1.803, 0.732], [0.618, 6.422, 2.796], [8.823, 8.852, 7.401], [5.388, 0.362, 4.692], [3.256, 7.105, 7.783], [4.694, 2.769, 0.4], [3.02, 5.074, 0.652], [1.779, 7.515, 5.735], [1.857, 5.661, 5.229], [7.637, 4.159, 6.247], [1.766, 2.31, 0.942], [4.421, 0.337, 6.117], [5.32, 3.791, 1.672], [6.683, 0.606, 8.539], [5.17, 3.047, 6.998], [5.572, 2.165, 8.428], [7.711, 9.212, 1.901], [0.04, 9.201, 1.431], [1.502, 5.163, 9.077], [4.313, 4.107, 3.005], [4.144, 8.41, 1.047], [7.319, 2.12, 8.783], [5.783, 8.604, 5.981], [4.742, 7.0, 1.891], [5.947, 6.948, 8.658], [8.329, 8.051, 0.822], [2.163, 7.227, 2.861], [0.409, 0.827, 8.054], [3.009, 3.307, 9.265], [0.647, 8.124, 3.24], [0.018, 7.926, 6.116], [8.394, 6.697, 5.35], [2.412, 6.516, 9.256], [8.302, 2.506, 0.76], [4.828, 2.043, 5.509], [4.669, 8.216, 8.603], [3.666, 4.832, 5.83], [2.971, 7.265, 1.406], [7.013, 0.111, 5.182], [3.031, 8.095, 9.134], [8.633, 1.303, 1.909], [7.652, 1.609, 5.896], [1.564, 3.123, 2.462], [4.358, 5.319, 1.711], [5.909, 5.916, 4.565], [5.583, 6.949, 5.913], [5.894, 5.216, 8.687], [8.135, 1.269, 7.518], [4.839, 4.611, 4.511], [4.283, 6.24, 5.012], [2.212, 3.911, 5.846], [1.797, 4.031, 1.047], [6.495, 1.693, 4.631], [4.175, 6.156, 6.76], [5.935, 6.114, 0.929], [0.555, 6.259, 6.069], [7.122, 0.068, 6.908], [3.044, 3.051, 3.262], [7.062, 1.258, 1.065], [4.577, 4.462, 0.18], [6.444, 2.935, 5.805], [5.3, 0.11, 7.607], [4.353, 1.607, 7.203], [6.85, 8.868, 0.535], [0.435, 1.438, 0.513], [0.776, 8.9, 4.887], [1.952, 5.702, 3.523], [5.834, 5.988, 7.272]], "H": [[8.882, 1.682, 3.0], [8.302, 3.616, 1.189], [2.394, 0.71, 2.719], [2.295, 8.955, 8.832], [0.18, 3.281, 8.053], [1.712, 3.58, 6.852], [1.271, 4.725, 8.035], [8.256, 5.303, 8.288], [6.477, 3.787, 1.837], [4.95, 9.275, 3.687], [3.455, 0.873, 0.046], [0.388, 5.719, 7.088], [0.868, 7.82, 8.726], [1.359, 3.569, 4.943], [3.241, 1.657, 7.564], [7.733, 9.067, 4.199], [4.192, 9.331, 1.77], [3.346, 9.23, 6.079], [7.702, 6.771, 2.863], [0.53, 3.224, 3.011], [0.974, 8.996, 2.253], [8.776, 3.911, 6.089], [7.306, 4.203, 3.861], [8.775, 1.838, 5.571], [0.694, 4.555, 0.614], [0.28, 5.961, 1.77], [1.926, 1.569, 4.904], [2.713, 3.269, 8.141], [0.737, 0.705, 5.103], [1.421, 0.965, 7.445], [9.141, 4.521, 4.232], [6.907, 5.735, 1.477], [1.091, 6.38, 9.323], [2.428, 7.813, 6.831], [7.228, 7.192, 8.13], [2.949, 9.281, 4.13], [5.002, 7.343, 2.977], [6.844, 2.078, 3.577], [7.097, 8.868, 2.828], [6.105, 1.587, 1.606], [6.311, 6.324, 3.563], [4.987, 1.603, 2.781], [8.348, 6.891, 0.976]]}}, "run_times": ["melt and quenches on learned NEPs in LAMMPS, and an anneal on PET-MAD-S 1.6, 6 runs (128 to 130 atoms): 5,410 to 7,908 s each on 4 vCPUs (AMD EPYC, Intel Xeon).", "r²SCAN+rVV10 relaxation in VASP, 5 runs (128 to 130 atoms): 336 to 902 s each on 16 vCPUs (AMD EPYC, Intel Xeon).", "r²SCAN response to a field in VASP, 2 runs (130 atoms): 802 to 1,022 s each on 16 vCPUs (AMD EPYC).", "r²SCAN+rVV10 force constants in VASP, 2 runs (130 atoms): 537 to 724 s each on 16 vCPUs (AMD EPYC).", "r²SCAN+rVV10 elastic constants in VASP, 5 runs (128 to 130 atoms): 643 to 1,509 s each on 16 vCPUs (AMD EPYC, Intel Xeon).", "HSE06 levels in VASP, 3 runs (128 to 130 atoms): 55 to 57 s each on 16 vCPUs (AMD EPYC).", "r²SCAN optical spectrum in VASP, 3 runs (128 to 130 atoms): 184 to 236 s each on 16 vCPUs (AMD EPYC, Intel Xeon).", "r²SCAN response to a field in VASP, with no result: 2,584 s on 16 vCPUs (AMD EPYC)."]}